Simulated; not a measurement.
{"formula": "Ni3(BO3)2", "space_group": "Pnnm", "property": "magnetic ground state among collinear orders", "method": {"name": "r²SCAN+U (U = 2.4 eV on Ni)", "program": "dft", "known_error": "On oxides and halides with a U in our tests, it told rightly whether a magnet has a net moment or is an antiferromagnet in 158 of 184, missed measured ordered moments by 0.3 μB on average, and gave an order to 10 of 11 that really have none."}, "notes": ["The moments are spins alone, and a site's is that within a sphere whose radius is about 0.4 of its atom's shortest bond.", "A label such as Ni1 counts that element's sites, in the structure's order.", "In our tests on oxides of divalent Mn or Ni, the gap in r²SCAN with a U was mostly too narrow, by up to 1.8 eV."], "caution": "Some of these results are doubtful; see the notes after them.", "structure": {"cell": {"a": 4.467, "b": 5.408, "c": 8.312}, "sites": [["Ni", "2a", 0, 0, 0], ["Ni", "4f", 0, 0.5, 0.1838], ["B", "4g", 0.4577, 0.254, 0], ["O", "4g", 0.2468, 0.6763, 0], ["O", "8h", 0.2007, 0.702, 0.3598]], "relaxed_in": "r²SCAN+U (U = 2.4 eV on Ni)", "starting_structure": "a measured one from the Crystallography Open Database"}, "values": {"magnetic_order": "antiferromagnetic", "kind_of_order_is_decided_in_this_method": true, "net_moment_μB_per_formula_unit": 0.0, "site_moments_μB": {"Ni1": [1.68, -1.68], "Ni2": [1.71, -1.71], "O1": [0.07, -0.07], "O2": [0.09, -0.09, 0.03, -0.03]}, "list_of_orders": [{"order": "the ground state's order (spins opposed in none of the Ni2–Ni2 pairs at 3.05 Å, half of the Ni1–Ni2 pairs at 3.45 Å and all of the Ni2–Ni2 pairs at 5.26 Å)", "energy_meV_per_magnetic_atom": -5.3}, {"order": "spins opposed in none of the Ni2–Ni2 pairs at 3.05 Å, half of the Ni1–Ni2 pairs at 3.45 Å and none of the Ni2–Ni2 pairs at 5.26 Å", "energy_meV_per_magnetic_atom": -2.7}, {"order": "spins opposed in all of the Ni2–Ni2 pairs at 3.05 Å, half of the Ni1–Ni2 pairs at 3.45 Å, all of the Ni2–Ni2 pairs at 5.26 Å, none of the Ni1–Ni1 pairs at 5.41 Å and none at 5.44 Å", "energy_meV_per_magnetic_atom": -2.3}, {"order": "parallel spins", "energy_meV_per_magnetic_atom": 0}]}, "measured": ["The measured magnetic order is antiferromagnetic, at 6 K, by neutron diffraction, on a powder (quoted by Pisarev et al., arXiv:1509.00344, 2015).", "A real order can be non-collinear, or repeat over a longer distance than any of the few arrangements that are calculated."], "ground_state": {"method": "r²SCAN+U", "program": "dft", "energy_above_hull_meV_per_atom": 0}, "notes_on_the_results": {"notes": ["By their coarse meshes of k-points, the list's energies can be several meV off.", "Spins are parallel out to 3.11 Å, and opposed in half of the Ni1–Ni2 pairs at 3.45 Å and in half of the Ni2–Ni2 pairs at 3.68 Å.", "This is the lowest state found from 25 collinear starts. The list's distances and energies, per Ni, are from rougher runs with fewer k-points, on the structure relaxed from parallel spins. With the full k-points, and relaxed only where that promised a gain, this state lies 5.3 meV per Ni below parallel spins. The list leaves out further states, from −2.2 up."]}}